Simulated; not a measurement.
{"formula": "Mg2Pd", "space_group": "Fd-3m", "property": "plasma frequency and Fermi velocity", "method": {"name": "r²SCAN", "program": "The DFT code and BoltzTraP2 26.3.1", "known_error": "In our tests on 28 metals, its plasma frequencies missed the measured ones by 13% in the median and were mostly too high, most of all in the magnets Fe and FeSn, at 1.7 and 2.6 times the measured."}, "notes": ["BoltzTraP2 interpolated the bands from 897 irreducible k-points. The sums over the Fermi surface are at 300 K, without spin–orbit coupling. The plasma frequency is Drude's, unscreened. All electrons are taken to have one mean free path λ, which isn't calculated. Correlations that make electrons heavier are left out."], "structure": {"origin_choice": 2, "cell": {"a": 12.027}, "sites": [["Mg", "16c", 0, 0, 0], ["Mg", "48f", 0.4307, 0.125, 0.125], ["Pd", "32e", 0.2164, 0.2164, 0.2164]], "relaxed_in": "r²SCAN", "starting_structure": "a calculated one from the Materials Project"}, "values": {"plasma_frequency_eV": 4.29, "rms_fermi_velocity_1e5_m_per_s": 5.87, "resistivity_times_mean_free_path_1e-16_ohm_m2": 17.2}, "ground_state": {"method": "r²SCAN", "program": "dft", "energy_above_hull_meV_per_atom": 0, "magnetic_order": "none"}, "notes_on_the_results": {"notes": ["On their own k-mesh, these sums have 0.37 states per eV and atom at the Fermi level."]}, "run_times": {"this_property": ["r²SCAN single point with band energies, 12 runs (24 atoms, 5×5×5 k-mesh): from 8 s (bands at 29 k-points) to 56 s (bands at 449 k-points) on 16 vCPUs (AMD EPYC), summing to 6.8 min.", "BoltzTraP2, band interpolation and Boltzmann transport, 6 runs (24 atoms, 10 bands): from 6 s (16 irreducible k-points) to 21 s (897 irreducible k-points) on 4 vCPUs (AMD EPYC), summing to 60 s.", "Together these used 1.9 vCPU-hours."]}}